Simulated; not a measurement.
{"formula": "C14H18N2O", "space_group": "P-1", "property": "relaxed structure and formation energy", "method": {"name": "r²SCAN+rVV10", "program": "dft", "known_error": "On molecular and organic crystals with hydrogen in our tests, none with a Hubbard U, it put 14 formation energies 0.1 eV per atom below their measured enthalpies, and made volumes 5% too small, on average. Its competing phases and elements may have used any of our builds. Put on one zero, their energies agreed within 0.13 meV per atom in nine of ten, but about one magnetic run in fifty ended in another state."}, "notes": ["The hull is built from a list of measured and predicted phases of these elements, in the same method. Most of those were relaxed by a learned potential and then loosely by DFT, which in a few left the potential's cell as it was.", "The formation energy leaves out zero-point energy, which matters with so much hydrogen, and in our tests those of compounds rich in N–H bonds lay 0.06 to 0.19 eV per atom below their measured enthalpies.", "The cohesive energy is relative to free atoms, and not to free molecules.", "An organic compound can lie far above the hull and still keep, since its bonds change only over high barriers.", "The groups are judged by their atoms' distances, and leave out bonds to metals.", "A label such as C1 counts that element's sites, in the structure's order.", "The formation energy is relative to graphite, H₂ molecules, O₂ molecules and N₂ molecules.", "Our list of phases has no other structure of this formula, so none was compared.", "In a crystal of molecules, the gap in r²SCAN+rVV10 was typically 35 to 45% narrower than by G₀W₀ in our tests."], "structure": {"cell": {"a": 4.506, "b": 10.692, "c": 12.555, "alpha": 94.95, "beta": 93.28, "gamma": 103.3}, "sites": [["C", "2i", -0.0085, 0.1827, 0.4005], ["C", "2i", 0.0498, 0.3623, 0.8741], ["C", "2i", 0.0948, 0.7095, 0.035], ["C", "2i", 0.0856, 0.8516, 0.05], ["C", "2i", 0.107, 0.7006, 0.2345], ["C", "2i", 0.0995, 0.8431, 0.2514], ["C", "2i", 0.1958, 0.7401, 0.6477], ["C", "2i", 0.2504, 0.6325, 0.5876], ["C", "2i", 0.2376, 0.9167, 0.1588], ["C", "2i", 0.2687, 0.9043, 0.3574], ["C", "2i", 0.3169, 0.7689, 0.7545], ["C", "2i", 0.4224, 0.5554, 0.6332], ["C", "2i", 0.453, 0.4135, 0.2613], ["C", "2i", 0.506, 0.3062, 0.2011], ["H", "2i", 0.0002, 0.3506, 0.7006], ["H", "2i", 0.0173, 0.3358, 0.0429], ["H", "2i", 0.04, 0.4639, 0.8848], ["H", "2i", 0.1376, 0.1483, 0.7455], ["H", "2i", 0.1536, 0.1406, 0.9565], ["H", "2i", 0.1086, 0.2186, 0.4798], ["H", "2i", 0.157, 0.6103, 0.5046], ["H", "2i", 0.2151, 1.0163, 0.1704], ["H", "2i", 0.1969, 0.9035, -0.0141], ["H", "2i", 0.2937, 0.3624, 0.8764], ["H", "2i", 0.3337, 0.7025, 0.0342], ["H", "2i", 0.2685, 0.8507, 0.8013], ["H", "2i", 0.3463, 0.6938, 0.2399], ["H", "2i", 0.3358, 0.0596, 0.4725], ["H", "2i", 0.3135, 0.472, 0.2265], ["H", "2i", 0.4098, 0.2816, 0.1189], ["H", "2i", 0.4833, 0.9198, 0.1619], ["H", "2i", 0.4612, 0.4711, 0.5867], ["O", "2i", 0.4545, 0.8555, 0.4056], ["N", "2i", 0.0223, 0.0771, 0.3503], ["N", "2i", 0.2138, 0.0163, 0.401]], "relaxed_in": "r²SCAN+rVV10", "before_relaxation": {"source": "a measured one from the Crystallography Open Database", "space_group": "P-1", "cell": {"a": 4.777, "b": 10.847, "c": 12.566, "alpha": 95.46, "beta": 93.41, "gamma": 99.71}, "sites": [["C", "2i", 0.001, 0.182, 0.397], ["C", "2i", 0.051, 0.3578, 0.8608], ["C", "2i", 0.085, 0.699, 0.045], ["C", "2i", 0.092, 0.8409, 0.0529], ["C", "2i", 0.095, 0.7046, 0.2466], ["C", "2i", 0.105, 0.8465, 0.2555], ["C", "2i", 0.195, 0.743, 0.65], ["C", "2i", 0.23, 0.6307, 0.5947], ["C", "2i", 0.241, 0.9053, 0.1603], ["C", "2i", 0.28, 0.904, 0.357], ["C", "2i", 0.315, 0.7768, 0.7538], ["C", "2i", 0.422, 0.5618, 0.6368], ["C", "2i", 0.443, 0.4004, 0.2604], ["C", "2i", 0.499, 0.2929, 0.2009], ["H", "2i", 0.03, 0.3256, 0.6976], ["H", "2i", 0.033, 0.344, 0.017], ["H", "2i", 0.043, 0.4498, 0.8638], ["H", "2i", 0.078, 0.1358, 0.7468], ["H", "2i", 0.079, 0.1427, 0.9607], ["H", "2i", 0.101, 0.221, 0.465], ["H", "2i", 0.162, 0.5963, 0.5233], ["H", "2i", 0.193, 0.987, 0.163], ["H", "2i", 0.228, 0.8665, 0.0005], ["H", "2i", 0.255, 0.3546, 0.8656], ["H", "2i", 0.264, 0.6714, 0.0464], ["H", "2i", 0.268, 0.8568, 0.7888], ["H", "2i", 0.269, 0.6821, 0.2561], ["H", "2i", 0.302, 0.0462, 0.4662], ["H", "2i", 0.322, 0.4434, 0.2194], ["H", "2i", 0.423, 0.2574, 0.1284], ["H", "2i", 0.429, 0.9042, 0.1652], ["H", "2i", 0.472, 0.4835, 0.6075], ["O", "2i", 0.443, 0.8495, 0.4055], ["N", "2i", 0.027, 0.0752, 0.3512], ["N", "2i", 0.224, 0.0174, 0.4004]]}}, "values": {"formation_energy_eV_per_atom": -0.122, "energy_above_hull_meV_per_atom": 147, "cohesive_energy_eV_per_atom": 4.76, "band_gap_eV": 2.94, "gap_is_direct": false, "least_direct_gap_eV": 2.97, "density_g_per_cm3": 1.31, "volume_Å3_per_atom": 8.35, "magnetic_order": "none", "covalent_groups_of_non_metals_per_formula_unit": {"C14H18N2O": 1}, "dimensions_of_bonding": 0, "is_polar": false, "nearest_neighbours_Å": {"H–N": 1.04, "C–H": 1.08, "C–O": 1.24, "C–N": 1.29, "C–C": 1.38}, "neighbours": {"C1": "1 H at 1.09 Å, 1 N at 1.29 Å and 1 C at 1.45 Å (N–C–C 121°)", "C2, C3, C4, C5 and C9": "2 H at 1.09 to 1.10 Å (106 to 107° apart) and 2 C at 1.52 to 1.54 Å (C–C–C 111 to 112°)", "C6": "1 H at 1.10 Å and 3 C (1 at 1.51, 1 at 1.53 and 1 at 1.54 Å)", "C7": "3 C (2 at 1.40 and 1 at 1.45 Å)", "C8, C11, C12, C13 and C14": "1 H at 1.08 to 1.09 Å and 2 C at 1.38 to 1.40 Å (C–C–C 120°)", "C10": "1 O at 1.24 Å, 1 N at 1.35 Å and 1 C at 1.51 Å", "H1, H2, H3, H4, H5, H6, H7, H8, H9, H10, H11, H12, H13, H15, H16, H17 and H18": "1 C at 1.08 to 1.10 Å", "H14": "1 N at 1.04 Å, facing 1 O at 1.81 Å (N–H···O 176°)", "O": "1 C at 1.24 Å", "N1": "1 C at 1.29 Å and 1 N at 1.36 Å (C–N–N 116°)", "N2": "1 H at 1.04 Å, 1 C at 1.35 Å and 1 N at 1.36 Å (C–N–N 122°)"}, "lowest_mixture_of_other_formulas": [{"formula": "CH4", "space_group": "I-43m", "share_of_atoms": 0.357, "formation_energy_eV_per_atom": -0.258, "structure_is_from": "the Materials Project"}, {"formula": "C", "share_of_atoms": 0.329}, {"formula": "NH3·H2O", "space_group": "Pbca", "share_of_atoms": 0.2, "formation_energy_eV_per_atom": -0.675}, {"formula": "NH3", "space_group": "P2_13", "share_of_atoms": 0.114, "formation_energy_eV_per_atom": -0.365, "structure_is_from": "the Materials Project"}], "energy_above_that_mixture_meV_per_atom": 147}, "measured": ["The calculation began from the structure of COD 7220169 (Costa et al., RSC Adv., 2015, doi:10.1039/C5RA02696B)."], "notes_on_the_results": {"notes": ["DFT reaches this structure both by itself and after a learned potential has taken the relaxation's first steps. No distortion of lower symmetry was looked for, except any that an order of spins or orbitals brings, so the crystal may be unstable against one.", "Its volume ends 8% smaller than in the measured structure from which it began. The calculation leaves out thermal and zero-point expansion.", "The strongest bonds, judged by their lengths, form separate C₁₄H₁₈ON₂ groups, and the shortest contact between those is H–O at 1.81 Å. Between atoms other than H it is O–N at 2.84 Å.", "No moments survive from a start with parallel spins.", "The band gap is indirect, from the zone-boundary point k = (0.5, −0.5, 0) to a point near k = (0.4, 0.14, −0.09). At their nearest, the two edges' k-points lie 0.30 Å⁻¹ apart. The least direct gap lies at a point near k = (−0.48, 0.73, 0.19). Here k is in the reciprocal axes of the conventional cell."]}, "run_times": {"relaxation_and_ground_state": ["The learned potential PET-MAD, first guess at the structure, which DFT may not use (70 atoms): 60 s on 4 vCPUs (AMD EPYC).", "r²SCAN+rVV10 single point, 2 runs (70 atoms, 16 k-points, spin-polarised): 14 to 28 s each on 16 vCPUs.", "r²SCAN+rVV10 relaxation, 5 runs (70 atoms): from 9 s (12 k-points, 2 steps) to 45 s (81 k-points, 2 steps) on 16 vCPUs, summing to 2.3 min.", "r²SCAN+rVV10 single point with band energies, 3 runs (70 atoms, 20 k-points): from 24 s (bands at 30 k-points) to 40 s (bands at 102 k-points) on 16 vCPUs (Intel Xeon), summing to 89 s.", "Together these used 75 vCPU-minutes."]}}